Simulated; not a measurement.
{"material": "amorphous SiO₂/largely crystalline HfO₂ with an oxide layer of 75% Lu and 25% Ga", "family": "dipole layers between amorphous silica and largely crystalline hafnia", "design": {"dopant": "Ga", "codopant": "Lu", "share": 75}, "added_cations_1e14_per_cm2": {"Ga": 1.81, "Lu": 5.44}, "method": "Learned potentials made this structure. NEP89 quenched the two films, and PET-MAD relaxed them, and then, with every mass set to 25 u, melted the middle of the stack at 5000 K, held it at 3200 K for 4.5 ps, cooled it to 1400 K in 9 ps and then to 100 K, and relaxed it. r²SCAN at 500 eV (PAW, Γ point, dipole correction) then relaxed it for up to 12 steps, towards 0.12 eV/Å. Atoms tagged 0 stayed where the potentials put them, and those tagged 2 moved as one body. The undoped stacks' and crystalline oxides' values were calculated beforehand in the DFT code, with the same PAW files. A threshold shift is the vacuum step of a blank, which is the same stack with a layer of HfO₂, less this stack's.", "check_against_measurements": "This method missed its check: for six elements, differences between mean shifts were 0.32 V off, where 0.25 was allowed and predicting no change gives 0.44. That supports a large change's direction, and not its size. The other quantities are unchecked. No measured shift was compared for Ga. No measured shift was compared for Lu.", "limits": "There is no silicon channel, gate metal or fixed charge, and the layer was put at the interface by hand. The potentials have no explicit long-range electrostatics. PET-MAD's energies favour large dipoles more than r²SCAN's do, so it probably exaggerates differences between layers. The slab's free faces can set its gap. The melt's height is fixed by an assumed volume for each oxide, which the added thickness mostly repeats.", "note": "This is one small glass. Its step scatters from glass to glass by 0.6 to 1.2 V, depending on the layer, so only the mean of many is a prediction. A state's shares are as the DFT code divides it among the atoms, and another division would give other shares.", "zero_of_the_shifts": "The blank only adds HfO₂ to HfO₂, which should shift nothing, yet its vacuum step lies 0.26 ± 0.05 V from that of the stack with no layer, for an unknown cause. So the zero of these shifts is unsure by about that much, and those from the blank were mostly more negative than the measured ones. This layer's mean shift is negative from the blank and positive from the stack with no layer, so the calculation doesn't show which way it moves a threshold.", "threshold_shift_of_all_cells_V": {"mean": -0.138, "standard_error": 0.07, "cells": 128, "mean_from_the_stack_with_no_layer": 0.127}, "r2SCAN": {"vacuum_step_hafnia_less_silica_eV": -0.346, "slab_gap_eV": 3.27, "highest_filled_state_shares": {"O": 0.93, "Si": 0.0, "Hf": 0.04, "Lu": 0.03, "Ga": 0.0}, "lowest_empty_state_shares": {"O": 0.6, "Si": 0.11, "Hf": 0.03, "Lu": 0.01, "Ga": 0.24}, "threshold_shift_V": -0.68, "largest_force_left_eV_per_angstrom": 0.069, "dopants": {"Ga": {"effective_coordination_number": 3.31, "oxygen_bond_angstrom": 1.826, "share_of_its_oxygens_on_Si": 0.83, "share_of_its_oxygens_on_Hf": 0.17}, "Lu": {"effective_coordination_number": 5.56, "oxygen_bond_angstrom": 2.187, "share_of_its_oxygens_on_Si": 0.12, "share_of_its_oxygens_on_Hf": 0.92}}, "Si_O_Si_bridges": 43, "oxygens_on_one_Si": 10, "O_O_bonds": 0}, "structure_from_the_learned_potentials": {"cell_angstrom": [10.5, 10.5, 29.0], "elements": "O Si O Si O O O O O O Si O Si O O O O Si O Si O O O Si O O Si O O O O Si Si Si O O Si O Si O O O O O O O Si Si Si O Si O Si Si O Si O O O O Si O Si Si O O O O O O Si O O Hf O O O O O O O Hf O O Hf O O Hf Hf Hf Hf O O O O O Hf O O O O O Hf O Hf Hf Hf O Hf O Hf Hf O O O Hf O Hf Hf O O O O Hf O O O O O O Hf O O Hf O O Hf O O Hf Hf O O O Lu Ga O Lu O O Lu Lu O Lu O O O O O Lu O O O Ga", "tags": "10001100010110110101101110011001111100011100111000100111100001000000010011211212221112221112221121211221212112211211211221221222211222112112221111111111111111111111", "positions_angstrom": [[1.338, 2.886, 10.359], [8.499, 0.38, 6.47], [6.005, 5.307, 8.062], [9.253, 5.872, 7.005], [3.671, 0.284, 11.475], [7.096, 3.684, 9.867], [2.183, 1.842, 8.25], [8.112, 10.235, 7.913], [0.698, 2.908, 6.33], [6.5, 8.766, 8.9], [9.8, 2.844, 7.177], [0.572, 4.165, 12.416], [0.959, 1.701, 9.337], [5.594, 0.103, 7.443], [3.19, 3.464, 12.21], [9.35, 10.125, 12.299], [1.512, 9.627, 7.919], [6.284, 7.786, 10.12], [10.091, 1.973, 8.514], [9.244, 7.132, 9.873], [4.529, 4.038, 10.034], [7.318, 10.379, 5.458], [6.104, 0.588, 10.004], [4.59, 4.078, 11.674], [8.158, 2.084, 11.885], [7.854, 5.862, 6.172], [1.434, 7.113, 6.155], [1.343, 9.448, 12.286], [2.66, 8.401, 9.892], [1.994, 0.681, 5.89], [9.397, 4.352, 7.543], [0.014, 9.751, 11.233], [2.457, 0.237, 12.63], [1.642, 3.058, 11.921], [10.035, 5.839, 10.456], [5.105, 6.704, 10.055], [5.011, 2.874, 6.255], [5.503, 6.865, 5.954], [4.252, 7.87, 5.962], [7.742, 7.242, 10.555], [2.912, 7.154, 12.57], [0.624, 0.39, 10.252], [9.069, 6.907, 8.268], [4.816, 9.271, 5.246], [10.069, 8.475, 10.336], [4.747, 5.515, 12.388], [7.455, 3.466, 11.464], [2.5, 8.381, 8.311], [2.096, 2.129, 6.646], [8.59, 2.023, 6.447], [4.22, 6.528, 13.537], [5.71, 4.23, 5.674], [5.738, 3.947, 8.938], [9.949, 5.299, 12.003], [8.441, 4.642, 12.076], [5.278, 10.479, 11.297], [5.206, 7.75, 13.691], [1.685, 7.072, 7.775], [0.053, 6.23, 6.037], [9.991, 10.393, 6.164], [1.025, 9.971, 6.389], [5.955, 3.344, 12.149], [6.66, 10.376, 8.625], [6.28, 5.552, 6.461], [3.852, 8.416, 7.429], [5.303, 1.534, 5.373], [3.381, 3.003, 6.221], [5.571, 2.79, 7.799], [1.128, 8.597, 5.561], [1.135, 0.037, 16.268], [5.718, 0.02, 5.82], [2.946, 6.941, 5.47], [8.145, 2.61, 19.868], [7.96, 0.678, 13.264], [6.44, 9.239, 21.934], [3.065, 3.017, 17.848], [9.731, 0.262, 17.969], [6.438, 3.992, 21.935], [9.694, 2.761, 17.81], [8.191, 3.666, 23.746], [8.19, 8.918, 23.747], [4.688, 5.107, 22.229], [1.234, 5.663, 20.088], [8.378, 1.836, 14.928], [9.885, 1.499, 19.619], [9.939, 9.24, 21.93], [1.197, 1.224, 23.694], [8.189, 10.355, 22.22], [8.206, 4.106, 18.48], [3.06, 1.688, 19.582], [2.96, 7.048, 16.383], [9.942, 1.266, 21.739], [4.691, 1.224, 23.693], [2.936, 3.994, 21.936], [1.147, 2.66, 19.526], [2.992, 0.376, 18.062], [4.69, 10.354, 22.221], [4.728, 0.184, 20.071], [1.187, 3.664, 23.754], [7.106, 10.192, 14.985], [6.56, 0.242, 17.939], [6.439, 6.517, 21.744], [2.939, 7.77, 23.325], [9.847, 5.238, 18.079], [2.938, 2.517, 23.321], [1.098, 3.916, 17.807], [9.94, 2.52, 23.322], [1.568, 7.741, 15.11], [1.123, 9.655, 18.111], [1.185, 8.917, 23.748], [1.189, 5.105, 22.228], [9.888, 6.562, 19.62], [8.176, 7.684, 19.949], [2.942, 1.27, 21.733], [8.184, 0.106, 20.117], [3.099, 6.549, 19.536], [4.685, 3.664, 23.749], [6.348, 6.778, 19.561], [6.436, 1.438, 19.641], [9.942, 3.989, 21.934], [8.182, 1.227, 23.691], [2.496, 8.182, 18.353], [1.195, 6.477, 23.697], [1.188, 10.356, 22.22], [6.724, 5.374, 18.105], [2.944, 6.52, 21.741], [2.938, 9.245, 21.939], [9.939, 6.516, 21.744], [8.191, 6.476, 23.699], [1.188, 2.849, 16.065], [6.735, 1.31, 16.252], [6.437, 1.267, 21.735], [4.69, 8.914, 23.747], [6.44, 7.768, 23.325], [1.077, 0.078, 19.959], [1.52, 1.583, 12.634], [9.94, 7.772, 23.323], [4.656, 5.248, 20.079], [4.609, 7.848, 20.001], [6.437, 2.519, 23.319], [8.191, 5.106, 22.226], [4.689, 6.474, 23.703], [4.843, 2.665, 19.661], [6.453, 8.168, 18.13], [10.112, 1.491, 16.17], [3.781, 7.552, 10.966], [8.28, 5.235, 20.148], [5.046, 9.603, 14.609], [10.252, 8.184, 18.441], [4.932, 1.31, 15.664], [2.82, 1.365, 16.111], [4.891, 4.236, 18.124], [4.112, 8.768, 16.286], [4.628, 9.228, 18.361], [3.12, 0.061, 14.058], [6.684, 2.846, 17.621], [10.278, 6.609, 12.908], [4.29, 6.291, 17.837], [1.944, 5.656, 17.499], [8.235, 9.191, 18.523], [5.38, 8.826, 11.167], [3.715, 5.878, 14.898], [6.035, 0.312, 12.672], [1.224, 7.582, 13.398]]}, "structure_after_r2SCAN": {"cell_angstrom": [10.5, 10.5, 29.0], "elements": "O Si O Si O O O O O O Si O Si O O O O Si O Si O O O Si O O Si O O O O Si Si Si O O Si O Si O O O O O O O Si Si Si O Si O Si Si O Si O O O O Si O Si Si O O O O O O Si O O Hf O O O O O O O Hf O O Hf O O Hf Hf Hf Hf O O O O O Hf O O O O O Hf O Hf Hf Hf O Hf O Hf Hf O O O Hf O Hf Hf O O O O Hf O O O O O O Hf O O Hf O O Hf O O Hf Hf O O O Lu Ga O Lu O O Lu Lu O Lu O O O O O Lu O O O Ga", "tags": "10001100010110110101101110011001111100011100111000100111100001000000010011211212221112221112221121211221212112211211211221221222211222112112221111111111111111111111", "positions_angstrom": [[1.335, 2.88, 10.364], [8.499, 0.38, 6.47], [6.005, 5.307, 8.062], [9.253, 5.872, 7.005], [3.702, 0.351, 11.398], [7.103, 3.701, 9.85], [2.183, 1.842, 8.25], [8.112, 10.235, 7.913], [0.698, 2.908, 6.33], [6.514, 8.766, 8.886], [9.8, 2.844, 7.177], [0.551, 4.116, 12.426], [0.965, 1.704, 9.334], [5.594, 0.103, 7.443], [3.191, 3.481, 12.192], [9.443, 10.056, 12.221], [1.512, 9.627, 7.919], [6.312, 7.804, 10.127], [10.091, 1.973, 8.514], [9.274, 7.117, 9.876], [4.528, 4.005, 10.02], [7.318, 10.379, 5.458], [6.126, 0.628, 9.97], [4.621, 4.021, 11.658], [8.221, 2.05, 11.775], [7.854, 5.862, 6.172], [1.434, 7.113, 6.155], [1.45, 9.429, 12.232], [2.69, 8.393, 9.882], [1.994, 0.681, 5.89], [9.397, 4.352, 7.543], [0.124, 9.699, 11.18], [2.528, 0.229, 12.584], [1.65, 3.041, 11.927], [10.014, 5.796, 10.459], [5.16, 6.698, 10.07], [5.011, 2.874, 6.255], [5.503, 6.865, 5.954], [4.252, 7.87, 5.962], [7.787, 7.305, 10.57], [2.93, 7.002, 12.484], [0.682, 0.369, 10.215], [9.069, 6.907, 8.268], [4.816, 9.271, 5.246], [10.177, 8.424, 10.28], [4.875, 5.441, 12.357], [7.474, 3.426, 11.435], [2.5, 8.381, 8.311], [2.096, 2.129, 6.646], [8.59, 2.023, 6.447], [4.288, 6.478, 13.445], [5.71, 4.23, 5.674], [5.738, 3.947, 8.938], [9.937, 5.26, 12.011], [8.425, 4.611, 12.09], [5.301, 10.516, 11.254], [5.206, 7.761, 13.501], [1.685, 7.072, 7.775], [0.053, 6.23, 6.037], [9.991, 10.393, 6.164], [1.025, 9.971, 6.389], [5.969, 3.229, 12.103], [6.66, 10.376, 8.625], [6.28, 5.552, 6.461], [3.852, 8.416, 7.429], [5.303, 1.534, 5.373], [3.381, 3.003, 6.221], [5.571, 2.79, 7.799], [1.128, 8.597, 5.561], [1.383, 0.084, 16.117], [5.718, 0.02, 5.82], [2.946, 6.941, 5.47], [8.392, 2.641, 19.686], [8.073, 0.629, 13.162], [6.71, 9.269, 21.77], [3.312, 3.051, 17.678], [9.986, 0.302, 17.803], [6.708, 4.022, 21.772], [9.963, 2.796, 17.651], [8.461, 3.696, 23.582], [8.46, 8.947, 23.583], [4.958, 5.136, 22.065], [1.493, 5.689, 19.931], [8.579, 1.798, 14.762], [10.142, 1.529, 19.466], [10.209, 9.27, 21.767], [1.467, 1.254, 23.53], [8.459, 10.385, 22.057], [8.463, 4.145, 18.31], [3.329, 1.72, 19.434], [3.156, 7.076, 16.286], [10.212, 1.295, 21.576], [4.961, 1.254, 23.529], [3.206, 4.023, 21.772], [1.412, 2.685, 19.367], [3.248, 0.41, 17.913], [4.96, 10.384, 22.058], [4.986, 0.221, 19.915], [1.457, 3.694, 23.59], [7.277, 10.152, 14.851], [6.791, 0.275, 17.786], [6.709, 6.546, 21.58], [3.209, 7.8, 23.162], [10.096, 5.274, 17.909], [3.208, 2.547, 23.157], [1.341, 3.942, 17.651], [10.21, 2.549, 23.158], [1.702, 7.76, 15.044], [1.375, 9.695, 17.956], [1.455, 8.947, 23.584], [1.459, 5.134, 22.065], [10.155, 6.589, 19.456], [8.446, 7.718, 19.783], [3.212, 1.3, 21.57], [8.451, 0.134, 19.949], [3.365, 6.576, 19.402], [4.955, 3.694, 23.586], [6.621, 6.811, 19.41], [6.699, 1.456, 19.505], [10.212, 4.019, 21.771], [8.452, 1.257, 23.527], [2.742, 8.211, 18.223], [1.465, 6.506, 23.534], [1.458, 10.386, 22.057], [6.984, 5.413, 17.955], [3.214, 6.55, 21.578], [3.208, 9.274, 21.775], [10.209, 6.546, 21.58], [8.461, 6.506, 23.536], [1.426, 2.901, 15.882], [6.95, 1.324, 16.106], [6.707, 1.296, 21.571], [4.96, 8.943, 23.583], [6.71, 7.798, 23.162], [1.332, 0.107, 19.796], [1.563, 1.559, 12.632], [10.21, 7.802, 23.159], [4.915, 5.271, 19.909], [4.877, 7.872, 19.846], [6.707, 2.548, 23.155], [8.461, 5.136, 22.062], [4.959, 6.503, 23.54], [5.119, 2.693, 19.474], [6.707, 8.191, 17.965], [10.348, 1.529, 16.0], [3.818, 7.547, 10.947], [8.554, 5.261, 19.979], [5.208, 9.601, 14.492], [10.52, 8.215, 18.284], [5.155, 1.328, 15.489], [3.06, 1.427, 15.998], [5.152, 4.263, 17.945], [4.326, 8.772, 16.159], [4.883, 9.255, 18.225], [3.271, 0.054, 13.965], [6.954, 2.897, 17.384], [10.308, 6.57, 12.902], [4.518, 6.31, 17.667], [2.154, 5.687, 17.359], [8.501, 9.211, 18.343], [5.372, 8.869, 11.104], [3.839, 5.833, 14.816], [6.114, 0.308, 12.599], [1.29, 7.494, 13.373]]}, "run_times": ["melt and quench of 2 cells with the learned potential PET-MAD, 64 runs (164 atoms): 2,304 to 6,166 s each on 4 vCPUs (AMD EPYC, Intel Xeon).", "r²SCAN relaxation, 128 runs (164 atoms): 111 to 1,505 s each on 16 vCPUs (AMD EPYC, Intel Xeon).", "HSE06 single point, 4 runs (164 atoms): 470 to 1,416 s each on 16 vCPUs (AMD EPYC, Intel Xeon)."]}